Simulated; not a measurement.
{"formula": "C22H26O4", "space_group": "P-1", "property": "electric field gradients and quadrupole couplings", "method": {"name": "r²SCAN+rVV10", "program": "dft", "known_error": "In our tests on 74 crystals, 83 quadrupole couplings of various elements lay typically 10% from the measured ones, and within 25% four times in five, though small ones can be far off."}, "notes": ["The gradients are for atoms at rest. Vzz is the tensor's principal value of largest size. A coupling is the size of eQVzz/h, for the isotope's tabulated quadrupole moment Q (Stone, IAEA, INDC(NDS)-0833, 2021). A site's number counts its element's sites in the structure's order.", "Our tests had no ²H. Where water or a CH₃, NH₃ or NH₄ group turns, a measured coupling is an average, and can be far smaller.", "The remaining notes are on the crystal's structure and ground state.", "In a crystal of molecules, the gap in r²SCAN+rVV10 was typically 35 to 45% narrower than by G₀W₀ in our tests."], "caution": "Some of these results are doubtful; see the notes after them.", "values": {"sites": {"C1": {"Vzz_1e21_V_per_m2": 4.38, "asymmetry": 0.23}, "C2": {"Vzz_1e21_V_per_m2": 2.36, "asymmetry": 0.54}, "C3": {"Vzz_1e21_V_per_m2": -1.67, "asymmetry": 0.98}, "C4": {"Vzz_1e21_V_per_m2": 0.76, "asymmetry": 0.91}, "C5": {"Vzz_1e21_V_per_m2": 4.14, "asymmetry": 0.22}, "C6": {"Vzz_1e21_V_per_m2": -3.74, "asymmetry": 0.61}, "C7": {"Vzz_1e21_V_per_m2": 2.48, "asymmetry": 0.14}, "C8": {"Vzz_1e21_V_per_m2": -0.5, "asymmetry": 0.3}, "C9": {"Vzz_1e21_V_per_m2": 0.49, "asymmetry": 0.25}, "C10": {"Vzz_1e21_V_per_m2": 2.67, "asymmetry": 0.22}, "C11": {"Vzz_1e21_V_per_m2": -3.6, "asymmetry": 0.72}, "H1": {"Vzz_1e21_V_per_m2": 2.64, "asymmetry": 0.03, "isotope": "2H", "quadrupole_coupling_size_MHz": 0.183, "highest_NQR_line_MHz": 0.138}, "H2": {"Vzz_1e21_V_per_m2": 2.74, "asymmetry": 0.03, "isotope": "2H", "quadrupole_coupling_size_MHz": 0.19, "highest_NQR_line_MHz": 0.143}, "H3": {"Vzz_1e21_V_per_m2": 2.83, "asymmetry": 0.06, "isotope": "2H", "quadrupole_coupling_size_MHz": 0.195, "highest_NQR_line_MHz": 0.15}, "H4": {"Vzz_1e21_V_per_m2": 2.89, "asymmetry": 0.07, "isotope": "2H", "quadrupole_coupling_size_MHz": 0.2, "highest_NQR_line_MHz": 0.153}, "H5": {"Vzz_1e21_V_per_m2": 2.91, "asymmetry": 0.08, "isotope": "2H", "quadrupole_coupling_size_MHz": 0.201, "highest_NQR_line_MHz": 0.154}, "H6": {"Vzz_1e21_V_per_m2": 2.71, "asymmetry": 0.03, "isotope": "2H", "quadrupole_coupling_size_MHz": 0.187, "highest_NQR_line_MHz": 0.142}, "H7": {"Vzz_1e21_V_per_m2": 2.66, "asymmetry": 0.04, "isotope": "2H", "quadrupole_coupling_size_MHz": 0.184, "highest_NQR_line_MHz": 0.14}, "H8": {"Vzz_1e21_V_per_m2": 2.83, "asymmetry": 0.03, "isotope": "2H", "quadrupole_coupling_size_MHz": 0.195, "highest_NQR_line_MHz": 0.148}, "H9": {"Vzz_1e21_V_per_m2": 2.72, "asymmetry": 0.02, "isotope": "2H", "quadrupole_coupling_size_MHz": 0.188, "highest_NQR_line_MHz": 0.142}, "H10": {"Vzz_1e21_V_per_m2": 2.8, "asymmetry": 0.07, "isotope": "2H", "quadrupole_coupling_size_MHz": 0.193, "highest_NQR_line_MHz": 0.149}, "H11": {"Vzz_1e21_V_per_m2": 2.81, "asymmetry": 0.02, "isotope": "2H", "quadrupole_coupling_size_MHz": 0.194, "highest_NQR_line_MHz": 0.147}, "H12": {"Vzz_1e21_V_per_m2": 2.8, "asymmetry": 0.03, "isotope": "2H", "quadrupole_coupling_size_MHz": 0.193, "highest_NQR_line_MHz": 0.147}, "H13": {"Vzz_1e21_V_per_m2": 2.67, "asymmetry": 0.01, "isotope": "2H", "quadrupole_coupling_size_MHz": 0.184, "highest_NQR_line_MHz": 0.139}, "O1": {"Vzz_1e21_V_per_m2": -13.8, "asymmetry": 0.13, "Vzz_axis": "at 88° to its shortest bond (to C)", "isotope": "17O", "quadrupole_coupling_size_MHz": 8.56, "highest_NQR_line_MHz": 2.56}, "O2": {"Vzz_1e21_V_per_m2": 15.9, "asymmetry": 0.43, "Vzz_axis": "at 32° to its shortest bond (to C)", "isotope": "17O", "quadrupole_coupling_size_MHz": 9.84, "highest_NQR_line_MHz": 2.85}}}, "structure": {"cell": {"a": 5.36, "b": 8.087, "c": 11.856, "alpha": 71.17, "beta": 89.95, "gamma": 72.01}, "sites": [["C", "2i", 0.0135, 0.3966, 0.2154], ["C", "2i", 0.0863, 0.7261, 0.6944], ["C", "2i", 0.1502, 0.5024, 0.2332], ["C", "2i", 0.206, 0.1548, 0.6484], ["C", "2i", 0.2223, 0.8238, 0.7241], ["C", "2i", 0.2381, 0.6191, 0.1309], ["C", "2i", 0.3237, 0.044, 0.0798], ["C", "2i", 0.3249, 0.9611, 0.6396], ["C", "2i", 0.352, 0.2846, 0.581], ["C", "2i", 0.4048, 0.1819, 1.0012], ["C", "2i", 0.4187, 0.8647, 0.0782], ["H", "2i", 0.0253, 0.5967, 0.8762], ["H", "2i", -0.0034, 0.21, 0.6137], ["H", "2i", 0.0483, 0.7409, 0.6007], ["H", "2i", 0.185, 0.0747, 0.1426], ["H", "2i", 0.1933, 0.5088, 0.3206], ["H", "2i", 0.2125, 0.1443, 0.7428], ["H", "2i", 0.2582, 0.8031, 0.819], ["H", "2i", 0.2597, 0.4247, 0.5825], ["H", "2i", 0.2903, 0.9662, 0.5473], ["H", "2i", 0.3318, 0.3221, 1.0018], ["H", "2i", 0.3585, 0.2911, 0.4876], ["H", "2i", 0.4447, 0.7637, 0.3777], ["H", "2i", 0.4604, 0.0827, 0.3381], ["O", "2i", 0.2233, 0.621, 0.0284], ["O", "2i", 0.339, 0.734, 0.1649]], "relaxed_in": "r²SCAN+rVV10", "starting_structure": "a measured one from the Crystallography Open Database"}, "ground_state": {"method": "r²SCAN+rVV10", "program": "dft", "energy_above_hull_meV_per_atom": 177, "magnetic_order": "none"}, "notes_on_the_results": {"notes": ["By Löwdin's projections, O1's p orbital along the axis of Vzz holds 1.80 electrons, and the two across it 1.48 each on average; O2's p orbital along the axis of Vzz holds 1.27 electrons, and the two across it 1.71 each on average. These counts move charge from anions to cations, so they compare only between sites with like neighbours, and to about 0.03 electron. In our tests such counts followed large changes of a gradient, but not always those of about 10%.", "Where the asymmetry is near 1, Vzz's sign and axis say little.", "The remaining notes are on the crystal's structure and ground state.", "Its volume ends 7% smaller than in the measured structure from which it began. The calculation leaves out thermal and zero-point expansion."]}, "run_times": {"this_property": ["r²SCAN+rVV10 single point with electric field gradients (52 atoms, 105 k-points): 19 s on 16 vCPUs (AMD EPYC).", "r²SCAN+rVV10 single point (52 atoms, 105 k-points): 28 s on 16 vCPUs (AMD EPYC).", "Together these used 13 vCPU-minutes."]}}